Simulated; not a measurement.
{"formula": "Y3Ga5O12", "space_group": "Ia-3d", "property": "sound speeds, the Debye temperature, and rough estimates of the thermal conductivity", "method": {"name": "Christoffel's equation for sound, starting from the crystal as relaxed in revTPSS", "program": "VASP 6.6.1", "run_in": "revTPSS", "by_quantity": ["Debye temperature, longitudinal speed of sound, transverse speed of sound: revTPSS, from the elastic constants"], "in_general": "The elastic constants, from strained cells in the ground state's own method, give the speeds and the Debye temperature. Cahill's model gives the conductivity of a glass, and Slack's formula a rough one for the crystal, with no scattering calculated and the anharmonicity guessed from Poisson's ratio. In our test on 51 measured crystals, with r²SCAN's elastic constants, Slack's was typically off by a factor of 2.6, either way. The ground state's own program gives the stresses. Our own scripts fit the elastic constants to them, and apply the published formulas."}, "structure": {"cell": {"a": 12.345}, "sites": [["Y", "24c", 0.125, 0, 0.25], ["Ga", "16a", 0, 0, 0], ["Ga", "24d", 0.375, 0, 0.25], ["O", "96h", 0.027, 0.0562, 0.65]], "relaxed_in": "revTPSS", "starting_structure": "a measured one from the Crystallography Open Database"}, "values": {"longitudinal_sound_speed_of_a_polycrystal_in_km/s": 6.93, "shear_sound_speed_of_a_polycrystal_in_km/s": 3.78, "Debye_mean_of_the_sound_speeds_in_km/s": 4.22, "highest_sound_speed_in_any_direction_in_km/s": 6.99, "lowest_sound_speed_in_any_direction_in_km/s": 3.67, "acoustic_impedance_of_a_polycrystal_in_MRayl": 39.5, "Debye_temperature_from_the_elastic_constants_in_K": 553, "least_lattice_thermal_conductivity_at_300_K_by_Cahill's_model_in_W/(m_K)": 1.26, "lattice_thermal_conductivity_at_300_K_by_Slack's_formula_in_W/(m_K)": 3.0}, "notes_on_the_results": {"notes": ["Sound, from the elastic constants by VASP's revTPSS: in a polycrystal 6.93 km/s lengthwise and 3.78 in shear, from a bulk modulus of 165 GPa, a shear modulus of 81.7 GPa and a density of 5.70 g/cm³. Its acoustic impedance is 39.5 MRayl.", "The three waves' speeds in km/s are 6.85, 3.87 and 3.87 along a. Over all directions they range from 3.67 to 6.99.", "Debye temperature: 553 K, from a mean speed of 4.22 km/s, which is over the single crystal's directions and weights the slowest waves most.", "Cahill's model gives 1.26 W/(m K) at 300 K for the conductivity that its lattice would have as a glass, which is roughly the least that it could have.", "Slack's formula gives 3 W/(m K) at 300 K, for 80 atoms in the primitive cell and a Grüneisen parameter of 1.70, which is only guessed from Poisson's ratio, 0.29. No scattering of phonons was calculated."]}, "run_times": {"this_calculation": ["The learned potential PET-OMat, finite-difference Hessian to precondition DFT's relaxation, 2 runs (80 atoms): 18 to 19 s each on 4 vCPUs (Intel Xeon).", "VASP, revTPSS relaxation in a fixed cell for the elastic constants, 2 runs (80 atoms, 3×3×3 k-mesh, 3 steps): 31 to 43 min each on 32 vCPUs.", "Together these used 39 vCPU-hours."]}}